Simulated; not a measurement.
{"formula": "ZrTi2O6", "space_group": "Cm", "property": "large polarons", "method": {"name": "r²SCAN, by Fröhlich's model and Feynman's solution of it, from the band masses, the Born charges and the vibrations at Γ", "program": "dft", "known_error": "In our tests on six simple semiconductors and halides, the electrons' coupling lay within 20% of the value that follows from measurements in five (listed by Devreese, arXiv:cond-mat/0004497) and was half of it in CuCl (whose measured phonon we took from memory), and holes, edges of d or f bands and compounds of Pb, Bi or Po weren't tested."}, "notes": ["Masses are in electron masses, at the polar phonons' energy from each band edge, and α is the Fröhlich coupling. The model leaves out short-range forces, which can trap a carrier whatever its α.", "Here k is in the reciprocal vectors of the cell that is given.", "The remaining notes are on the crystal's structure and ground state.", "In a wide-gap oxide of Ti, V, Nb, Ta, Mo or W, the gap in r²SCAN is typically 0 to 15% below the measured edge of absorption, by our tests."], "values": {"electron_frohlich_coupling": 3.57, "electron_polaron_binding_meV": 309, "electron_polaron_mass_m_e": 7.1, "hole_frohlich_coupling": null, "hole_polaron_binding_meV": null, "hole_polaron_mass_m_e": null, "mean_longitudinal_polar_phonon_meV": 82}, "structure": {"cell": {"a": 9.819, "b": 3.653, "c": 6.625, "beta": 118.86}, "sites": [["Zr", "2a", 0, 0, 0], ["Ti", "2a", 0.1547, 0, 0.6007], ["Ti", "2a", 0.7991, 0, 0.3573], ["O", "2a", 0.2382, 0, 0.3471], ["O", "2a", 0.3344, 0, 0.8723], ["O", "2a", 0.6215, 0, 0.0568], ["O", "2a", 0.6812, 0, 0.5496], ["O", "2a", 0.9464, 0, 0.2632], ["O", "2a", 0.9913, 0, 0.6725]], "relaxed_in": "r²SCAN", "starting_structure": "a calculated one from the Alexandria database"}, "ground_state": {"method": "r²SCAN", "program": "dft", "energy_above_hull_meV_per_atom": 45, "magnetic_order": "none"}, "notes_on_the_results": {"notes": ["ε∞ is 5.39 and ε₀ is 34.4, and 1/ε∞ − 1/ε₀, as a mean over directions, is 0.156. The longitudinal polar modes that screen most lie between 42 and 108 meV.", "Electrons, at Γ: the conductivity mass is 2.7, and α uses ⟨√m⟩² = 3.0. Summed over the polar modes, α is 3.57, and with a mean phonon of 82 meV the length √(ħ/2mω) is 3.9 Å. The polaron is bound by 309 meV, and its mass is 7.1. With the band's anisotropy, the coupling adds to the polaron's mass, to first order, as α = 4.47 would in a round band. By direction and band, the masses run from about 1.2 to 7.6 or more, so one mass stands for them only roughly. So heavy a carrier, with so short a length, may really be a small polaron, which this model doesn't describe.", "Holes, at Γ: the conductivity mass is 1.7, and α uses ⟨√m⟩² = 1.5. Summed over the polar modes, α is 2.48, and with a mean phonon of 82 meV the length √(ħ/2mω) is 5.6 Å. That is only a few atomic spacings, so the model's values are rough, and the carrier may well trap itself and hop. The polaron is bound by 212 meV, and its mass is 2.8. None of these numbers for the holes counts as a value, since in r²SCAN another valley at a point near k = (0.68, 0.38, 0.16), or a flat stretch of the band, lies within 0.05 eV of their edge, and the model leaves that out.", "Each band within 0.12 eV of an edge is calculated out to 0.4 Å⁻¹ from it, and interpolated smoothly between the calculated directions. The conductivity mass is from the carriers' mean squared speed in those bands, by Boltzmann's weights. Their kT is set to two fifths of the phonons' energy, so that a parabolic band's current would be carried at that energy.", "For the coupling and the range of masses, a band is taken as a parabola in each direction, which understates α and the polaron's mass where it flattens further out. Where it doesn't reach the phonons' energy, the parabola is fitted where it comes nearest to that, and is rough. In the coupling, a split-off band counts by its Boltzmann factor at 300 K, or is left out if it's over 0.04 eV away and flat in some direction. A polaron's mass is the conductivity mass times the factor that Feynman's whole solution gives for the ellipsoid that best fits its band.", "The remaining notes are on the crystal's structure and ground state.", "Another structure of this formula, one from the Materials Project in space group P1, lies 12 meV per atom below the crystal."]}, "run_times": {"this_property": ["r²SCAN DFPT Γ-point phonons, permittivity and Born charges with their ground state (9 atoms, 108 k-points, further k-points of its own for the field's response): 14 s on 16 vCPUs (AMD EPYC).", "r²SCAN single point with band energies, 4 runs (9 atoms, 108 k-points): from 12 s (bands at 20 k-points) to 22 s (bands at 105 k-points) on 4 vCPUs (AMD EPYC), summing to 59 s.", "Together these used 7.7 vCPU-minutes."]}}